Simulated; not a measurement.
{"formula": "K3Li2F7", "space_group": "P2/m", "property": "magnetic ground state among collinear orders", "method": {"name": "r²SCAN", "program": "dft", "known_error": "On oxides and halides that come out as metals without a U in our tests, it told rightly whether a magnet has a net moment or is an antiferromagnet in 25 of 44, and gave moments to 32 of 38 that have no magnetic order. Its competing phases and elements may have used any of our builds. Put on one zero, their energies agreed within 0.13 meV per atom in nine of ten, but about one magnetic run in fifty ended in another state."}, "notes": ["The moments are spins alone, and a site's is that within a sphere whose radius is about 0.4 of its atom's shortest bond.", "A label such as F2 counts that element's sites, in the structure's order.", "r²SCAN can give a metal moments that are too large, or that the real one lacks, and can choose the wrong order."], "caution": "Some of these results are doubtful; see the notes after them.", "values": {"magnetic_order": "ferromagnetic", "kind_of_order_is_decided_in_this_method": false, "net_moment_μB_per_formula_unit": 2.0, "magnetisation_T": 0.14, "site_moments_μB": {"F2": 0.24, "F3": 0.24, "F4": 0.48}, "spin_polarisation_at_fermi_level_percent": -99, "whole_band_gap_of_the_insulating_spin_eV": 7.94, "list_of_orders_from_another_structure_or_filling": [{"order": "parallel spins", "energy_meV_per_magnetic_atom": 0}, {"order": "parallel spins with other moments on F", "energy_meV_per_magnetic_atom": 0.0}, {"order": "spins opposed in none of the F4–F4 pairs at 2.39 Å, all of the F2–F4 pairs at 3.26 Å and all of the F3–F4 pairs at 3.36 Å", "energy_meV_per_magnetic_atom": 0.8}]}, "structure": {"cell": {"a": 3.9, "b": 3.698, "c": 11.464, "beta": 97.54}, "sites": [["K", "1a", 0, 0, 0], ["K", "2m", 0.147, 0, 0.3607], ["Li", "2n", 0.437, 0.5, 0.8387], ["F", "1e", 0.5, 0.5, 0], ["F", "2m", 0.4181, 0, 0.7954], ["F", "2n", 0.0755, 0.5, 0.1955], ["F", "2n", 0.3451, 0.5, 0.5606]], "relaxed_in": "r²SCAN", "starting_structure": "a calculated one from the Alexandria database"}, "ground_state": {"method": "r²SCAN", "program": "dft", "energy_above_hull_meV_per_atom": 41}, "notes_on_the_results": {"notes": ["A second start reached a lower form with another magnetic state, so the kind of order isn't decided.", "By their coarse meshes of k-points, the list's energies can be several meV off.", "The runs in the list of orders had another structure, spin state or filling of the orbitals than the ground state, so their energies don't measure the coupling of its spins.", "The polarisation is averaged over about 0.1 eV, and is negative since it favours the minority spin.", "The crystal's relaxation began in space group Cmmm with 12 atoms in the primitive cell, and didn't keep that symmetry.", "Started from a learned potential's guess instead, DFT relaxes the crystal into another form, with space group C2/m and 13.89 Å³ per atom, which is 7 meV per atom lower, and which the energy above the hull doesn't count. That form is antiferromagnetic, with moments of up to 0.48 μB within atomic spheres.", "The magnetic order is undecided, since an order that lay near or below parallel spins in rougher runs has no final run on this structure. The values are for the lowest that has one.", "This is the lowest state found from 23 collinear starts. The list's distances and energies, per magnetic atom, are from rougher runs with fewer k-points, on one structure from earlier in the search, far from the final one. With the two compared states relaxed and with the full k-points, the best other state (spins opposed in half of the F4–F4 pairs at 2.39 Å and half of F3–F4 at 3.36 Å) lies 11.5 meV per magnetic atom higher. The list leaves out further states, from +11.2 up. The atoms that count as magnetic here are 6/7 of the F.", "Parallel spins gain 30 meV per magnetic atom by a distortion that changes the crystal's symmetry, to which an opposed order led.", "Another order, which lay 0.8 meV per magnetic atom above parallel spins in the rougher runs, has no final run on this state's structure. So their lead may be smaller.", "The ground state's Fermi level lies about 0.4 eV below a gap of about 0.8 eV, with 1 hole between them for every 12 atoms. It is a half-metal, with its gap in the majority spin. The crystal's carriers and moments are those of holes in its anions' p bands. A functional without exact exchange spreads such holes too far, and so can a hybrid on the same symmetric structure. A real crystal would probably trap them, on single anions or in bonds between two, and not be a magnetic metal."]}}